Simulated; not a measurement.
{"formula": "Bi2MgSe4", "space_group": "R-3m", "property": "point defect", "of": {"defect": "Al on Mg's site"}, "method": {"name": "r²SCAN+rVV10 supercell at one k-point, searched from several starting structures in PBEsol, corrected for its size, and set against HSE06's band edges", "program": "VASP 6.6.1, with our DFT code for the band edges and the permittivity, and pydefect 0.10.1 for the correction"}, "notes": ["Charges from +1 to −1 were calculated, in a supercell of 49 atoms whose images lie 10.8 Å apart. There, at one mean-value k-point, away from Γ, VASP relaxed ten defect structures with PBEsol, and then, with r²SCAN+rVV10, the best at each charge that the defect held. A relaxation stops, often at its first step in the second functional, once it is predicted to gain under 4 meV more in the first or 8 meV in the second, and that gain is counted. One that runs out of steps may have up to 50 meV left. The size correction (after Kumagai and Oba) uses a static permittivity of 14 to 53 by axis.", "Only the nearest neighbours are listed, so longer bonds may be left out.", "The remaining notes are on the crystal's structure and ground state.", "The ground state's two gaps alone don't show whether spin–orbit coupling has inverted the bands.", "Without spin–orbit coupling, the gap in r²SCAN+rVV10 of a compound of Pb, Bi or Po can be far wider than the real one, as it is in PbTe and Bi₂Te₃.", "With spin–orbit coupling a gap in r²SCAN+rVV10 is usually too narrow, unless the bands are inverted, so it needn't be nearer the real one than the gap without."], "caution": "Some of these results are doubtful; see the notes after them.", "values": {"host_band_gap_eV": 1.2, "stable_charges": [1, 0], "transition_levels": [{"charges": "+1/0", "above_valence_band_eV": 1.2, "below_conduction_band_eV": 0.0, "kind": "shallow donor"}], "formation_energy_with_fermi_level_at_valence_band_top_eV": {"+1": -0.13, "0": 1.07}, "formation_energy_with_fermi_level_in_mid_gap_eV": 0.47, "growth_for_these_energies": {"favours_the_defect": "most", "chemical_potentials_from_elements_at_0_K_eV": {"Al": -1.53, "Mg": -2.21}, "in_equilibrium_with": ["the phases into which the crystal would decompose, in its place", "elemental Bi", "solid Bi₂Se₃ from the Materials Project", "solid MgSe from the Materials Project", "solid BiAl₂Se₄ from the Materials Project"]}}, "structure": {"cell": {"a": 4.072, "c": 39.001}, "sites": [["Mg", "3a", 0, 0, 0], ["Bi", "6c", 0, 0, 0.4226], ["Se", "6c", 0, 0, 0.1296], ["Se", "6c", 0, 0, 0.2958]], "relaxed_in": "r²SCAN+rVV10", "starting_structure": "a guess, made by putting other elements into a known structure and scaling its cell"}, "ground_state": {"method": "r²SCAN+rVV10", "program": "our DFT code", "energy_above_hull_meV_per_atom": 12, "magnetic_order": "none"}, "notes_on_the_results": {"notes": ["Aligned by the mean electrostatic potential, HSE06's valence-band top lies 0.17 eV below r²SCAN+rVV10's, and its conduction-band bottom 0.02 eV above r²SCAN+rVV10's, whose gap is 1.01 eV with the supercell's settings. These values leave out spin–orbit coupling, which narrows the ground state's gap by 0.65 eV. Unless it is said below, a deep level stays put while those edges move, so its depth changes by that edge's shift.", "The level (+1/0) is shallow: no deeper state of its electron was found by a search that began in PBEsol, and a hydrogen-like model with a calculated band mass of 0.2 free-electron masses binds it by under 0.01 eV.", "At a charge of +1, it has 6 Se at 2.63 Å, where Mg had 6 Se at 2.77 Å.", "These energies put the crystal 12 meV per atom above its competing phases of other formulas, which is within the functional's error, so it is taken as level with them, which narrows the chemical potentials' range or fixes them.", "At a charge of −1 the extra electrons spread widely from each of the search's usual starting structures that settled in PBEsol, whose conduction band lies too low. So four distorted starting structures were relaxed again at a k-point where that band lies 0.15 eV higher. None gave a settled structure with those electrons localised in the gap. A DX centre isn't ruled out.", "With the Fermi level at the valence-band top, the formation energy is 2.72 eV at a charge of −1. By these runs that charge is never stable, and in a larger cell the defect may not keep it.", "With the Fermi level less than 0.13 eV above the valence-band top its energy is below zero, so it would form until it had pushed the Fermi level back."], "on_the_method": {"known_error": "Twenty donors' levels were 0.15 eV from measured ones on average, but the seven deeper than 0.1 eV were 0.4 off and the worst 1.4; formation energies were 0.5 eV off for Schottky and Frenkel pairs, nearly all in halides, and a like calculation of neutral oxygen vacancies was 0.8 eV off."}}, "run_times": {"this_property": ["Our DFT code, r²SCAN single point, 2 runs (7 atoms): 7 s (64 k-points) and 13 s (256 k-points) on 4 vCPUs (AMD EPYC).", "Our DFT code, r²SCAN single point with band energies, 2 runs (7 atoms, 64 k-points): 6 s (bands at 3 k-points) and 12 s (bands at 48 k-points) on 4 vCPUs (AMD EPYC).", "Our DFT code, HSE06 single point with band energies (7 atoms, 100 k-points, bands at 3 k-points): 56 s on 16 vCPUs (AMD EPYC).", "Our DFT code, r²SCAN single point with band energies (7 atoms, 98 k-points, bands at 4 k-points): 7 s on 4 vCPUs (AMD EPYC).", "Our DFT code, r²SCAN DFPT Γ-point phonons, permittivity and Born charges with their ground state (7 atoms, 128 k-points, 432-point k-mesh for the density and further k-points of its own for the field's response): 67 s on 16 vCPUs (AMD EPYC).", "pydefect, finite-size charge corrections, 10 runs: 2 to 3 s each on 4 vCPUs, summing to 21 s.", "Its runs, timed or not, include those on the perfect crystal, and any on an element, but not those behind its hull of competing phases."]}}